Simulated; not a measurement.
{"formula": "SrAsS3", "space_group": "P2_1/c", "property": "electric field gradients and quadrupole couplings", "method": {"name": "r²SCAN+rVV10", "program": "dft", "known_error": "In our tests on 74 crystals, 83 quadrupole couplings of various elements lay typically 10% from the measured ones, and within 25% four times in five, though small ones can be far off."}, "notes": ["The gradients are for atoms at rest. Vzz is the tensor's principal value of largest size. A coupling is the size of eQVzz/h, for the isotope's tabulated quadrupole moment Q (Stone, IAEA, INDC(NDS)-0833, 2021). A site's number counts its element's sites in the structure's order.", "The remaining notes are on the crystal's structure and ground state.", "The gap in r²SCAN+rVV10 is typically 20 to 30% too narrow, by our tests."], "structure": {"cell": {"a": 6.844, "b": 7.701, "c": 11.459, "beta": 124.43}, "sites": [["Sr", "4e", 0.2102, 0.1172, 0.2512], ["As", "4e", 0.1433, 0.613, 0.0718], ["S", "4e", 0.0883, 0.1897, 0.9371], ["S", "4e", 0.2886, 0.6976, 0.9565], ["S", "4e", 0.3896, 0.0047, 0.7731]], "relaxed_in": "r²SCAN+rVV10", "starting_structure": "a calculated one from the Open Quantum Materials Database"}, "values": {"sites": {"Sr": {"Vzz_1e21_V_per_m2": -2.62, "asymmetry": 0.14, "isotope": "87Sr", "quadrupole_coupling_size_MHz": 19.3, "highest_NQR_line_MHz": 3.21}, "As": {"Vzz_1e21_V_per_m2": 1.32, "asymmetry": 0.73, "Vzz_axis": "at 79° to its shortest bond (to S)", "isotope": "75As", "quadrupole_coupling_size_MHz": 9.96, "highest_NQR_line_MHz": 5.41}, "S1": {"Vzz_1e21_V_per_m2": 20.9, "asymmetry": 0.0, "isotope": "33S", "quadrupole_coupling_size_MHz": 35.0, "highest_NQR_line_MHz": 17.5}, "S2": {"Vzz_1e21_V_per_m2": 21.0, "asymmetry": 0.13, "isotope": "33S", "quadrupole_coupling_size_MHz": 35.2, "highest_NQR_line_MHz": 17.7}, "S3": {"Vzz_1e21_V_per_m2": 21.6, "asymmetry": 0.13, "isotope": "33S", "quadrupole_coupling_size_MHz": 36.2, "highest_NQR_line_MHz": 18.2}}}, "ground_state": {"method": "r²SCAN+rVV10", "program": "dft", "energy_above_hull_meV_per_atom": 0, "magnetic_order": "none"}, "notes_on_the_results": {"notes": ["By Löwdin's projections, As's p orbital along the axis of Vzz holds 0.92 electrons, and the two across it 0.97 each on average. These counts move charge from anions to cations, so they compare only between sites with like neighbours, and to about 0.03 electron. In our tests an imbalance of under 0.2 electron followed the gradient poorly."]}, "run_times": {"this_property": ["r²SCAN+rVV10 single point with electric field gradients (20 atoms, 80 k-points): 12 s on 16 vCPUs (AMD EPYC).", "r²SCAN+rVV10 single point (20 atoms, 80 k-points): 17 s on 16 vCPUs (AMD EPYC).", "Together these used 7.7 vCPU-minutes."]}}